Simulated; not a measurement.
{"formula": "BaAu2SiTe4", "space_group": "I222", "property": "effective masses", "method": {"name": "r²SCAN+rVV10 without spin–orbit coupling or phonons, as the bare bands' conductivity masses, averaged over each edge's carriers at 300 K", "program": "The DFT code and BoltzTraP2 26.3.1"}, "notes": ["A carrier's mass is the harmonic mean over directions.", "The distance to the next band is the least at one k-point, among the states within 0.1 eV of the edge.", "Coordinates of k are in the reciprocal axes of the conventional cell.", "The remaining notes are on the crystal's structure and ground state.", "The ground state's two gaps alone don't show whether spin–orbit coupling has inverted the bands.", "Without spin–orbit coupling, a narrow gap in r²SCAN+rVV10 of a compound of Sb, Te, Hg or Tl can be too wide as well as too narrow."], "caution": "Some of these results are doubtful; see the notes after them.", "structure": {"cell": {"a": 7.174, "b": 8.279, "c": 8.738}, "sites": [["Ba", "2a", 0, 0, 0], ["Au", "4j", 0, 0.5, 0.1676], ["Si", "2c", 0, 0, 0.5], ["Te", "8k", 0.201, 0.1814, 0.6653]], "relaxed_in": "r²SCAN+rVV10", "starting_structure": "a calculated one from the Open Quantum Materials Database"}, "values": {"electron_mass_mₑ": 0.36, "electron_masses_by_direction_mₑ": {"along c": 0.29, "along a": 0.38, "along b": 0.44}, "electron_density_of_states_mass_mₑ": 0.35, "effective_density_of_conduction_states_at_300_K_per_cm3": 5.2e+18, "conduction_bottom_at": "zone-boundary point k = (0, 0, 1)", "distance_to_the_next_conduction_band_eV": 1.6, "hole_mass_mₑ": 0.37, "hole_masses_by_direction_mₑ": {"along b": 0.21, "along c": 0.35, "along a": 2.0}, "hole_density_of_states_mass_mₑ": 0.6, "effective_density_of_valence_states_at_300_K_per_cm3": 1.2e+19, "valence_top_at": "zone-boundary point k = (0, 0, 1)", "distance_to_the_next_valence_band_eV": 0.9}, "ground_state": {"method": "r²SCAN+rVV10", "program": "dft", "energy_above_hull_meV_per_atom": 39, "magnetic_order": "none"}, "notes_on_the_results": {"notes": ["Spin–orbit coupling may invert these bands, which would make these masses false.", "The gap of these bands, 0.24 eV, is well under HSE06's with spin–orbit coupling, 0.52, so a light band's mass is probably too light."], "on_the_method": {"known_error": "These bands' gap is far from HSE06's, which our tests don't cover, and a light band's mass can then be off by a factor of two or more."}}, "run_times": {"this_property": ["r²SCAN+rVV10 single point with band energies (8 atoms, 96 k-points, bands at 46 k-points): 28 s on 4 vCPUs (AMD EPYC).", "r²SCAN+rVV10 single point with band energies, 5 runs (8 atoms, 96 k-points): from 11 s (bands at 144 k-points) to 18 s (bands at 320 k-points) on 16 vCPUs (AMD EPYC), summing to 79 s.", "BoltzTraP2, band interpolation and Boltzmann transport (8 atoms, 2 bands, 391 irreducible k-points): 16 s on 4 vCPUs (AMD EPYC).", "Together these used 24 vCPU-minutes."]}}